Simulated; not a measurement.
{"formula": "MgVBr4", "space_group": "P2/m", "property": "magnetocrystalline anisotropy and orbital moments", "method": {"name": "r²SCAN with spin–orbit coupling, in the projected form, by second variation", "program": "dft", "known_error": "On insulators with first-row d³ or high-spin d⁵ ions in our tests, it missed the measured anisotropy by up to 0.35 meV per magnetic atom. On eight of those in the DFT code, second variation missed by up to 0.13 meV, which was half of that crystal's measured value, and gave the wrong sign for one with a tiny anisotropy. r²SCAN has no unique form for spins that can tilt. On 60 random magnets with small cells, in the DFT code but with older PAW data and coarser k-meshes, the spin–orbit part in its multicollinear form, which we trust less, differed from the projected form's by a median of 21%, and had the other sign for 6. In the projected form, second variation came within 10% of self-consistent runs for 56 of the 58 of those that had both."}, "notes": ["Spin–orbit coupling is added to the collinear state by second variation. In r²SCAN the spin moments within atomic spheres are V ±2.56 μB. This calculation leaves out the U, so its moments and gap differ from the ground state's. Without spin–orbit coupling, and on a rough k-mesh, the gap is about 2.7 eV.", "The anisotropy is for 0 K, and includes the dipolar energy. We haven't tested the orbital moments against measurements.", "The remaining notes are on the crystal's structure and ground state.", "In our tests on five chlorides and bromides, the gap in r²SCAN with a U was up to 1.5 eV too narrow.", "r²SCAN+U+rVV10 can choose the wrong magnetic order, or give one to a crystal that really has none."], "caution": "Some of these results are doubtful; see the notes after them.", "values": {"anisotropy_constant_MJ_per_m3": 0.03, "anisotropy_energy_meV_per_magnetic_atom": 0.029, "easy_axis": "[−0.55 0 1]", "hard_axis": "b", "direction_is_clear_of_the_known_error": false, "orbital_moments_μB": {"spins along [−0.55 0 1]": {"V": -0.005}, "spins along [1 0 0.61]": {"V": -0.006}}}, "structure": {"cell": {"a": 6.603, "b": 3.796, "c": 6.233, "beta": 89.84}, "sites": [["Mg", "1a", 0, 0, 0], ["V", "1e", 0.5, 0.5, 0], ["Br", "2m", 0.3347, 0, 0.76], ["Br", "2n", 0.1683, 0.5, 0.2406]], "relaxed_in": "r²SCAN+U+rVV10 (U = 1 eV on V)", "starting_structure": "a calculated one from the Alexandria database"}, "ground_state": {"method": "r²SCAN+U+rVV10", "program": "dft", "energy_above_hull_meV_per_atom": 0, "magnetic_order": "antiferromagnetic"}, "notes_on_the_results": {"notes": ["In the calculated order, spins are opposed in all of the V–V pairs at 3.80 Å. The real crystal's pattern can be another.", "The easiest direction comes out as [−0.55 0 1]. Spins along [1 0 0.61] cost 0.0289 meV per magnetic atom more, and along b, the hardest, 0.0587. The barrier between the first two is K = 0.0296 MJ/m³. K is less than semilocal functionals usually miss by in an insulator, so which direction is easier isn't settled.", "In meV per magnetic atom, the energy along [1 0 0.61] less that along [−0.55 0 1] is made of +0.0300 from spin–orbit coupling in second variation and −0.0011 from the dipolar fields between the atoms (without a sample's shape). Half the change in each element's spin–orbit energy is Mg +0.0000, V +0.0022, Br +0.0267. That splits what two elements cause together equally between them, and would add up to the first part if second order were exact.", "Orbital moments are means over a site's atoms, projected on orthogonalised (Löwdin) atomic orbitals, in second variation, and positive where parallel to the atom's spin.", "The dipolar part is summed over the spin density of the run without spin–orbit coupling. It leaves out each atom's field on itself, taking an atom to be all the points that lie nearest to it. With touching spheres as the atoms, it would be −0.0008 meV per magnetic atom, in place of −0.0011.", "In its projected form, r²SCAN sees the spin density only along the direction that is being tested, so a tilt of the spins away from that direction has no exchange field.", "The finest k-mesh has 288 points, with a smearing of 0.05 eV. The directions are compared by their free energies at that smearing. The PAW data and the cutoff, of 429 eV, are the defaults of the DFT code."]}, "run_times": {"this_property": ["r²SCAN single point (12 atoms, 36 k-points, spin-polarised): 17 s on 4 vCPUs (Intel Xeon).", "NumPy and SciPy, dipolar sum over the spin density: 8 s on 4 vCPUs (Intel Xeon).", "r²SCAN single point with force-theorem magnetic anisotropy, continued from the converged state, 2 runs (12 atoms, 36 k-points, spin-polarised): 53 s and 2.5 min (288-point k-mesh for the non-self-consistent bands) on 4 vCPUs (Intel Xeon).", "Together these used 15 vCPU-minutes."]}}